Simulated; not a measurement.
{"formula": "BiSb7Te12", "space_group": "C2/m", "property": "point defect", "of": {"defect": "Bi on Sb's site", "site": ["Sb", "8j", 0.146, 0.375, 0.1919]}, "method": {"name": "HSE06 supercell at one k-point, with the atoms held where r²SCAN+rVV10 left them after a search in PBEsol, and corrected for its size", "program": "VASP 6.6.1, with our DFT code for the band gap and the permittivities, and pydefect 0.10.1 for the correction", "known_error": "This sort of defect wasn't checked systematically, but donors' levels deeper than 0.1 eV were 0.3 eV from measured ones on average, and anion vacancies' 0.5 eV."}, "notes": ["An electron that might trap itself beside it wasn't sought. Only the nearest neighbours are listed, so longer bonds may be left out.", "The remaining notes are on the crystal's structure and ground state.", "The ground state's band edges weren't searched for again with spin–orbit coupling, so its gap with that may be too wide. The ground state's two gaps alone don't show whether spin–orbit coupling has inverted the bands.", "Without spin–orbit coupling, the gap in r²SCAN+rVV10 of a compound of Pb, Bi or Po can be far wider than the real one, as it is in PbTe and Bi₂Te₃.", "With spin–orbit coupling a gap in r²SCAN+rVV10 is usually too narrow, unless the bands are inverted, so it needn't be nearer the real one than the gap without."], "structure": {"cell": {"a": 14.898, "b": 17.192, "c": 11.474, "beta": 115.62}, "sites": [["Bi", "4i", 0.1035, 0, 0.8066], ["Sb", "4i", 0.3949, 0, 0.1879], ["Sb", "8j", 0.1004, 0.2498, 0.8055], ["Sb", "8j", 0.146, 0.375, 0.1919], ["Sb", "8j", 0.1477, 0.1257, 0.1908], ["Te", "2a", 0, 0, 0], ["Te", "2b", 0, 0.5, 0], ["Te", "4g", 0, 0.2499, 0], ["Te", "4i", 0.2198, 0, 0.6411], ["Te", "4i", 0.2852, 0, 0.3531], ["Te", "8j", 0.0341, 0.3754, 0.3547], ["Te", "8j", 0.0393, 0.1284, 0.3591], ["Te", "8j", 0.215, 0.2503, 0.6455], ["Te", "8j", 0.2491, 0.3741, -0.0004]], "relaxed_in": "r²SCAN+rVV10", "starting_structure": "an ordered model of a disordered alloy, made by putting other elements into a structure from the Materials Project or the Crystallography Open Database and relaxing it with the learned potential PET-OMat"}, "values": {"host_band_gap_eV": 0.48, "stable_charges": [0], "transition_levels": []}, "ground_state": {"method": "r²SCAN+rVV10", "program": "our DFT code", "energy_above_hull_meV_per_atom": 0, "magnetic_order": "none"}, "notes_on_the_results": {"notes": ["Charges from +2 to −2 were calculated, in a supercell of 80 atoms whose images lie 13.7 Å apart. There, at one mean-value k-point, away from Γ, VASP relaxed 17 defect structures with PBEsol, and then, with r²SCAN+rVV10, the best at each charge that the defect held. A relaxation stops, often at its first step in the second functional, once it is predicted to gain under 4 meV more in the first or 8 meV in the second, and that gain is counted. One that runs out of steps may have up to 50 meV left. The size correction (after Kumagai and Oba) uses a static permittivity of 24 to over 200 by axis, from our DFT code's perturbation theory with r²SCAN. That functional gives this crystal a direct gap of only 0.34 eV, so the permittivity is a rough one, from a coarse k-mesh that avoids the points of high symmetry. Of three sites it is on the one that is lowest at a charge of 0, by 0.01 and 0.01 eV in PBEsol. Its other charges were started only there, and on another site its levels may differ. Of the four sites that Sb has, only three were calculated.", "VASP then ran HSE06 on one of the defect's structures and on the perfect cell, with the atoms held. Those are the states that were stable in r²SCAN or might become so, and the hybrid hasn't tested any other charge. The valence-band top is the perfect cell's highest level, moved by r²SCAN's step from its k-point to the true top, and the gap of 0.5 eV is HSE06's by our DFT code. These values leave out spin–orbit coupling, which narrows the ground state's gap by 0.14 eV.", "The defect is neutral at every Fermi level, with no level found in the gap. No positive state was found to be stable in the gap. No negative state was found to be stable in the gap.", "Counting from the valence-band top, the study from r²SCAN+rVV10's energies, in the same gap, has no level in the gap.", "At a charge of 0, it has 6 Te at 3.06 to 3.23 Å, where Sb had 6 Te at 2.99 to 3.19 Å."]}, "run_times": {"this_property": ["Our DFT code, r²SCAN single point (40 atoms, 8 k-points): 31 s on 4 vCPUs (Intel Xeon).", "Our DFT code, r²SCAN single point (40 atoms, 36 k-points): 30 s on 16 vCPUs (AMD EPYC).", "Our DFT code, r²SCAN single point with band energies, 4 runs (40 atoms, 3×3×3 k-mesh): from 37 s (bands at 30 k-points) to 77 s (bands at 59 k-points) on 16 vCPUs (AMD EPYC), summing to 3.2 min.", "Our DFT code, r²SCAN single point with band energies (40 atoms, 18 k-points, bands at 4 k-points): 75 s on 4 vCPUs (Intel Xeon 6975P-C).", "Our DFT code, HSE06 single point with band energies (40 atoms, 4 k-points, bands at 5 k-points): 10 min on 32 vCPUs (AMD EPYC).", "Our DFT code, r²SCAN DFPT permittivity and Born charges with their ground state (40 atoms, 9 k-points): 3.4 min on one H100 GPU.", "Our DFT code, r²SCAN DFPT Γ-point phonons with their ground state (40 atoms, 9 k-points): 11 s on one H100 GPU.", "pydefect, finite-size charge corrections, 12 runs: 3 to 4 s each on 4 vCPUs (AMD EPYC), summing to 41 s.", "Its runs, timed or not, include those on the perfect crystal, and the semilocal search for the defect's structures."]}}